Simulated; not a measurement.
{"material": "Rh2As", "space_group": "Fm-3m (225)", "method": "Plane-wave PAW DFT in our DFT code, on a perfect, fully ordered crystal, which may really be disordered, or stable only at another pressure or temperature. The main method, r²SCAN, relaxed it at 0 K within its space group, and searched its primitive cell for a lower electronic or magnetic state. Its Fermi surface is in r²SCAN, PBEsol, LAK (the meta-GGA of Lebeda, Aschebrock and Kümmel), HSE06 and r²SCAN with spin–orbit coupling, all from that structure and any moments, with no further search. Spin–orbit coupling is left out unless it's named. The interpolated bands were cut into sheets at a row of energies, for a thermal mean at 295 K, and Chambers's formula was summed over the electrons' semiclassical orbits on them, without magnetic breakdown. Except in any section on phonons, the scattering isn't calculated. Every state is assumed to have either the same mean free path λ or the same relaxation time, whose size then cancels from the weak-field Hall coefficient.", "definitions": "The Hall tensor R is that of E = (R B) × J, and is negative for electrons. Its mean is a third of its trace. The Hall density is 1/|eR|, from that mean, and counts the carriers only for a single round pocket. ρλ is the resistivity times an equal path, and its mean is that of the mean conductivity. The Hall mobility is the size of the mean R over the mean resistivity, so in an anisotropic metal it mixes directions. It's left out where the anisotropy is extreme, or puts it above the mobility for every choice of axes. The ballistic conductance is per area of the named plane. x lies along a, y in the plane of a and b, and z at right angles to both.", "tests": "Our tests, as shares of a Hall tensor's largest component (or of 0.5e-10 m³/C, if that is more), for assumed scattering: in the main method, finer meshes and sheets moved about 4,000 metals' tensors at 0 K by a median 0.3%, about one in 100 by over 10%, and the worst by 56%. Our own sum over the triangles stands in for the orbits where the usual sheets failed, where ρλ differs over tenfold between directions, or where the tensors at 0 and 295 K lie very far apart. In PBEsol, VASP with BoltzTraP2 repeated 131 cells of up to 8 atoms within a median 2.5% for equal paths and 5% for equal times, though a tenth were over about 20% off, and the worst 73%. The finer settings moved the mean transverse magnetoresistance at 100 T nm by a median 0.3% of itself and up to 20%, where it's over 0.001%. HSE06's k-mesh is twice as coarse as the others', and neither it nor the phonons' meshes were tested.", "lab_check": "Our Hall coefficients missed their lab check, which was fixed beforehand for equal paths. In 15 nonmagnetic compounds at room temperature, two of them silicides and none an aluminide, the main method's differed from the measured ones by a median 59%, with one sign wrong, and 5 of 14 elements' signs were wrong too. For equal times the compounds' differed by 57%, with no sign wrong. With the phonons' own scattering they differed by 39%, with no sign wrong, in the 14 that gave a value. Most of the measurements are of films or were read off figures, and three doubtful ones were left out. Other studies of three of our worst misses, which we looked for only afterwards, differ from those used by up to tenfold and lie nearer to ours, so these figures may overstate our errors up to twofold.", "with_the_phonons'_scattering": {"method": "The linearised Boltzmann equation was solved at 295 K, at each functional's own 0 K lattice and without spin–orbit coupling, with harmonic phonons and their couplings from density-functional perturbation theory. It leaves out thermal expansion, anharmonicity, defects and all other scattering. The mean free path is ρλ over the resistivity, averaged over three axes.", "by_method": {"r²SCAN": {"Hall_coefficient_1e-10_m3_C": 2.76, "resistivity_uohm_cm": 4.44, "mean_free_path_nm": 23.2, "Hall_mobility_cm2_V_s": 62.0, "cell_lengths_A": [5.692, 5.692, 5.692]}, "PBEsol": {"Hall_coefficient_1e-10_m3_C": 2.78, "resistivity_uohm_cm": 4.34, "mean_free_path_nm": 23.6, "Hall_mobility_cm2_V_s": 64.0, "cell_lengths_A": [5.664, 5.664, 5.664]}, "RPBE": {"Hall_coefficient_1e-10_m3_C": 2.87, "resistivity_uohm_cm": 5.02, "mean_free_path_nm": 21.1, "Hall_mobility_cm2_V_s": 57.0, "cell_lengths_A": [5.773, 5.773, 5.773]}}, "the_resistivity's_lab_check": "This method missed its lab check. At room temperature the main method differed from the measured phonon-limited resistivities of 10 compounds by a factor of 1.6 on average (7 too low). Studies of one compound can differ by 70%. It differed from 16 less certain values, most of which include defects' resistance, by a factor of 1.9 on average (15 too low)."}, "Hall_coefficient_at_295_K_for_assumed_scattering_1e-10_m3_C": {"r²SCAN": {"equal_mean_free_paths": 2.76, "equal_relaxation_times": 2.18}, "PBEsol": {"equal_mean_free_paths": 2.76, "equal_relaxation_times": 2.22}, "LAK": {"equal_mean_free_paths": 2.76, "equal_relaxation_times": 2.15}, "HSE06": {"equal_mean_free_paths": 2.74, "equal_relaxation_times": 2.25}, "r²SCAN with spin–orbit coupling": {"equal_mean_free_paths": 2.77, "equal_relaxation_times": 2.2}}, "its_mean_for_equal_paths": {"sign": "All 5 methods with a value have it positive, though they share that assumption.", "range_across_methods_1e-10_m3_C": 0.03, "as_percent_of_their_mean_size": 1.1}, "from_that_mean": {"r²SCAN": {"sign": "as of holes", "Hall_density_1e22_per_cm3": 2.27, "Hall_density_per_atom": 0.348, "Hall_mobility_for_each_nm_of_path_cm2_V_s": 2.67}, "PBEsol": {"sign": "as of holes", "Hall_density_1e22_per_cm3": 2.26, "Hall_density_per_atom": 0.348, "Hall_mobility_for_each_nm_of_path_cm2_V_s": 2.67}, "LAK": {"sign": "as of holes", "Hall_density_1e22_per_cm3": 2.26, "Hall_density_per_atom": 0.347, "Hall_mobility_for_each_nm_of_path_cm2_V_s": 2.67}, "HSE06": {"sign": "as of holes", "Hall_density_1e22_per_cm3": 2.27, "Hall_density_per_atom": 0.349, "Hall_mobility_for_each_nm_of_path_cm2_V_s": 2.65}, "r²SCAN with spin–orbit coupling": {"sign": "as of holes", "Hall_density_1e22_per_cm3": 2.25, "Hall_density_per_atom": 0.346, "Hall_mobility_for_each_nm_of_path_cm2_V_s": 2.67}}, "by_band_in_r²SCAN_for_equal_paths": {"about": "The bands near the Fermi level, upwards in energy, but for those with next to no part. Two that a screw axis sticks together on a face of the zone count as one.", "bands": [{"percent_of_the_conductivity": 6.1, "part_of_the_mean_Hall_coefficient_1e-10_m3_C": 0.375}, {"percent_of_the_conductivity": 34.2, "part_of_the_mean_Hall_coefficient_1e-10_m3_C": 1.25}, {"percent_of_the_conductivity": 59.7, "part_of_the_mean_Hall_coefficient_1e-10_m3_C": 1.14}]}, "magnetoresistance": {"about": "The rise of the resistivity in a field, in % and to no finer than 0.001, for equal paths. It depends only on the field times the path. A mean is over fields and currents along x, y and z. These values have no lab check.", "transverse_mean": {"r²SCAN": {"100 T nm": 0.29, "1000 T nm": 14.0}, "PBEsol": {"100 T nm": 0.29, "1000 T nm": 14.0}, "LAK": {"100 T nm": 0.29, "1000 T nm": 14.0}, "HSE06": {"100 T nm": 0.28, "1000 T nm": 13.0}, "r²SCAN with spin–orbit coupling": {"100 T nm": 0.27, "1000 T nm": 14.0}}, "longitudinal_mean": {"r²SCAN": {"100 T nm": 0.077, "1000 T nm": 2.0}, "PBEsol": {"100 T nm": 0.077, "1000 T nm": 2.0}, "LAK": {"100 T nm": 0.077, "1000 T nm": 1.9}, "HSE06": {"100 T nm": 0.078, "1000 T nm": 1.9}, "r²SCAN with spin–orbit coupling": {"100 T nm": 0.064, "1000 T nm": 1.8}}}, "Fermi_surface": {"r²SCAN": {"rho_lambda_1e-16_ohm_m2": 10.3, "mean_speed_1e5_m_s": 8.39, "ballistic_conductance_1e15_S_m2": {"(001)": 0.749, "(110)": 0.712, "(111)": 0.725}}, "PBEsol": {"rho_lambda_1e-16_ohm_m2": 10.3, "mean_speed_1e5_m_s": 8.06, "ballistic_conductance_1e15_S_m2": {"(001)": 0.747, "(110)": 0.713, "(111)": 0.725}}, "LAK": {"rho_lambda_1e-16_ohm_m2": 10.3, "mean_speed_1e5_m_s": 8.42, "ballistic_conductance_1e15_S_m2": {"(001)": 0.749, "(110)": 0.711, "(111)": 0.724}}, "HSE06": {"rho_lambda_1e-16_ohm_m2": 10.4, "mean_speed_1e5_m_s": 9.97, "ballistic_conductance_1e15_S_m2": {"(001)": 0.745, "(110)": 0.71, "(111)": 0.724}}, "r²SCAN with spin–orbit coupling": {"rho_lambda_1e-16_ohm_m2": 10.4, "mean_speed_1e5_m_s": 8.31, "ballistic_conductance_1e15_S_m2": {"(001)": 0.747, "(110)": 0.708, "(111)": 0.722}}}, "at_0_K": {"Hall_coefficient_1e-10_m3_C": {"r²SCAN": {"equal_mean_free_paths": 2.75, "equal_relaxation_times": 2.18}}, "largest_change_of_a_component_with_finer_meshes_and_sheets_in_r²SCAN": {"equal_mean_free_paths": {"1e-10_m3_C": 0.002, "percent_of_the_largest_component": 0.1}, "equal_relaxation_times": {"1e-10_m3_C": 0.002, "percent_of_the_largest_component": 0.1}}}, "copper_calculated_likewise": {"Hall_coefficient_at_295_K_1e-10_m3_C": {"with_the_phonons'_scattering": {"r²SCAN": -0.399, "PBEsol": -0.389, "RPBE": -0.477}, "equal_mean_free_paths": {"r²SCAN": -0.357, "PBEsol": -0.358, "LAK": -0.35, "HSE06": -0.375}, "equal_relaxation_times": {"r²SCAN": -0.452, "PBEsol": -0.453, "LAK": -0.444, "HSE06": -0.472}}, "transverse_magnetoresistance_at_100_T_nm_percent": {"r²SCAN": 0.027, "PBEsol": 0.027, "LAK": 0.027, "HSE06": 0.028}}, "structure_in_r²SCAN": {"conventional_cell": {"lengths_A": [5.692, 5.692, 5.692], "angles_deg": [90.0, 90.0, 90.0]}, "primitive_vectors_A": [[0.0, 2.846, 2.846], [2.846, 0.0, 2.846], [2.846, 2.846, 0.0]], "fractional_sites": [["Rh", 0.25, 0.25, 0.25], ["Rh", 0.75, 0.75, 0.75], ["As", 0.0, 0.0, 0.0]]}, "run_times": ["r²SCAN relaxation of the crystal, with a search for lower electronic states, in our DFT code (3 atoms): 30 s on 32 vCPUs (AMD EPYC 9755).", "r²SCAN Fermi sheets at 295 K, with their orbits in a magnetic field, in our DFT code (3 atoms): 240 s on 16 vCPUs (AMD EPYC 9755).", "r²SCAN Fermi sheets at 0 K, with their orbits in a magnetic field, in our DFT code, 2 runs (3 atoms): 9 to 27 s each on 16 vCPUs (AMD EPYC).", "PBEsol Fermi sheets at 295 K, with their orbits in a magnetic field, in our DFT code (3 atoms): 98 s on 16 vCPUs (Intel Xeon).", "LAK Fermi sheets at 295 K, with their orbits in a magnetic field, in our DFT code (3 atoms): 101 s on 16 vCPUs (AMD EPYC 9755).", "HSE06 Fermi sheets at 295 K, with their orbits in a magnetic field, in our DFT code (3 atoms): 38 s on 16 vCPUs (AMD EPYC).", "r²SCAN with spin–orbit coupling Fermi sheets at 295 K, with their orbits in a magnetic field, in our DFT code (3 atoms): 40 s on 16 vCPUs (AMD EPYC).", "r²SCAN phonons and their Hall coefficient, in our DFT code (3 atoms): 103 s on 32 vCPUs (AMD EPYC).", "PBEsol relaxation of the crystal, with a search for lower electronic states, in our DFT code (3 atoms): 15 s on 32 vCPUs (AMD EPYC).", "PBEsol phonons and their Hall coefficient, in our DFT code (3 atoms): 460 s on 32 vCPUs (Intel Xeon).", "RPBE relaxation of the crystal, with a search for lower electronic states, in our DFT code (3 atoms): 28 s on 32 vCPUs (Intel Xeon).", "RPBE phonons and their Hall coefficient, in our DFT code (3 atoms): 158 s on 32 vCPUs (AMD EPYC 9755)."]}